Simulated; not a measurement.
{"formula": "Ag3CrF7", "space_group": "Cm", "property": "surface energy and work function", "of": {"face": "(1 1 0)", "terminations": ["AgF, with F at 0.79 Å, Ag at 1.22 Å and F at 1.90 Å beneath it as cut", "F, with Ag at 0.47 Å beneath it as cut"]}, "method": {"name": "r²SCAN on a slab", "program": "dft", "known_error": "In our r²SCAN tests on four faces of Fe and Ni, work functions were 0.25 to 1.0 eV too low, and Fe's mean surface energy matched measurement; other magnets' are untested."}, "notes": ["The slab was started in the crystal's magnetic order, and no other was tried at the face.", "The surface stress is rough: in our test on one face of a metal, it went from 0.8 to 1.9 N/m with the mesh and the thickness.", "The moments are sizes, for each element's outermost atoms, however deep those lie. Each is within a sphere whose radius is about 0.4 of its atom's shortest bond, so a change in that bond at the face changes the value by that alone.", "The slab's two sides differ, so its energy and stress are their means, and any pair of numbers is in the order of the terminations.", "The slab's atoms weren't shaken in DFT, so any distortion that orders the orbitals at the face may have been missed. In our tests with a U on six faces whose ions have a choice of orbitals, shaking lowered two surface energies, by 12 and 23%.", "The slab is bare and stoichiometric. A learned potential (PET-OMat) chose its cut and starting positions, from which r²SCAN relaxed it, with its middle held. A reconstruction may have been missed, and no other thickness was tried.", "The remaining notes are on the crystal's structure and ground state.", "Without a U, r²SCAN can turn an insulating oxide or halide with moments into a metal.", "r²SCAN can give a metal moments that are too large, or that the real one lacks, and can choose the wrong order."], "caution": "Some of these results are doubtful; see the notes after them.", "structure": {"cell": {"a": 8.043, "b": 7.359, "c": 5.89, "beta": 121.73}, "sites": [["Ag", "2a", 0, 0, 0], ["Ag", "4b", -0.0002, 0.245, 0.5836], ["Cr", "2a", 0.4995, 0, 0.0771], ["F", "2a", 0.3556, 0, 0.2458], ["F", "2a", 0.6184, 0, 0.8703], ["F", "2a", 0.9945, 0, 0.3836], ["F", "4b", 0.1574, 0.317, 0.3076], ["F", "4b", 0.3405, 0.1897, 0.8473]], "relaxed_in": "r²SCAN", "starting_structure": "a calculated one from the Alexandria database", "slab": {"atoms": 33, "thickness_A": 15.0, "surface_cell": {"a": 5.45, "b": 6.28, "gamma": 59.8}}}, "values": {"mean_surface_energy_J_per_m2": 0.43, "work_function_eV": [7.48, 6.57], "mean_tensile_surface_stress_averaged_over_directions_N_per_m": 0.2, "outer_atoms_move_out_from_slab_middle_A": [{"Ag": -0.38, "F": 0.81}, {"F": -0.18}], "moment_within_spheres_of_topmost_atoms_μB": [{"Cr": 2.09}, {"Cr": 1.87}], "their_moment_within_spheres_in_the_crystal_μB": [{"Cr": 2.15}, {"Cr": 2.15}]}, "ground_state": {"method": "r²SCAN", "program": "dft", "energy_above_hull_meV_per_atom": 25, "magnetic_order": "ferromagnetic"}, "notes_on_the_results": {"notes": ["Relaxing moves Ag atoms by up to 1.3 Å, so the values are of a face that has rearranged, and may no longer end as it was cut.", "The cut breaks 16.9 Ag–F (2.14 to 2.54 Å) bonds per nm², besides 3.4 Ag–F (2.81 Å) contacts, for the two new faces together.", "In r²SCAN+U (U = 1 eV on Cr) the crystal is a metal. Here it's relaxed and cut without the U, which our slabs keep only for closed shells, or for magnets with a clear gap. The slab's d or f electrons may still have settled in other orbitals than the crystal's, which isn't checked directly.", "Another cut of this face gives 0.36 J/m², as the mean of its two sides.", "The remaining notes are on the crystal's structure and ground state.", "The crystal lies 25 meV per atom above another structure of this formula, one built by analogy with a form of Ag₂NiCrF₇, in space group Cmmm.", "The ground state's Fermi level lies about 0.2 eV below a gap of about 1.7 eV, with 1 hole between them for every 11 atoms."]}, "run_times": {"this_property": ["The learned potential PET-OMat, first guess at the structure, which DFT may not use (11 atoms): 11 s on 4 vCPUs (AMD EPYC).", "The learned potential PET-OMat, screening and relaxations of candidate slabs, 3 runs (at most 96 atoms): from 2.0 min (1 face) to 5.1 min (13 faces) on 16 vCPUs, summing to 9.7 min.", "r²SCAN relaxation in a fixed cell, 6 runs (spin-polarised, cell with vacuum): from 3.5 min (33 atoms, 42 k-points, 9 steps) to 11 min (88 atoms, 20 k-points, 7 steps) on 16 vCPUs, summing to 39 min.", "r²SCAN single point, 11 runs (spin-polarised): from 69 s (11 atoms, 1,300 k-points) to 9.6 min (22 atoms, 728 k-points) on 16 vCPUs, summing to 46 min.", "Together these used 25 vCPU-hours.", "These runs were for 6 cuts of its faces together."]}}